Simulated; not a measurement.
{"formula": "Ba5Ge2Bi", "space_group": "I4/mcm", "property": "magnetic ground state among collinear orders", "method": {"name": "r²SCAN", "program": "dft", "known_error": "On insulators without a U in our tests, it told rightly whether a magnet has a net moment or is an antiferromagnet in 124 of 135, missed measured ordered moments by 0.4 μB on average, and gave an order to 9 of 22 that really have none. Its competing phases and elements may have used any of our builds. Put on one zero, their energies agreed within 0.13 meV per atom in nine of ten, but about one magnetic run in fifty ended in another state."}, "notes": ["The moments are spins alone, and a site's is that within a sphere whose radius is about 0.4 of its atom's shortest bond.", "A label such as Ba2 counts that element's sites, in the structure's order.", "The values leave out spin–orbit coupling.", "Without spin–orbit coupling, the gap in r²SCAN of a compound of Pb, Bi or Po can be far wider than the real one, as it is in PbTe and Bi₂Te₃."], "caution": "Some of these results are doubtful; see the notes after them.", "structure": {"cell": {"a": 8.871, "c": 16.354}, "sites": [["Ba", "4c", 0, 0, 0], ["Ba", "16l", 0.1716, 0.6716, 0.1393], ["Ge", "8h", 0.3907, 0.8907, 0], ["Bi", "4a", 0, 0, 0.25]], "relaxed_in": "r²SCAN", "starting_structure": "a calculated one from the Alexandria database"}, "values": {"magnetic_order": "antiferromagnetic", "kind_of_order_is_decided_in_this_method": true, "net_moment_μB_per_formula_unit": 0.0, "site_moments_μB": {"Ba2": [0.05, -0.05], "Bi": [0.02, -0.02]}, "list_of_orders": [{"order": "spins opposed in half of the Ba2–Ba2 pairs at 4.12 Å and half at 4.57 Å", "energy_meV_per_magnetic_atom": -3.5}, {"order": "the ground state's order (spins opposed in none of the Ba2–Ba2 pairs at 4.12 Å and all at 4.57 Å)", "energy_meV_per_magnetic_atom": -3.4}, {"order": "spins opposed in all of the Ba2–Ba2 pairs at 4.12 Å and all at 4.57 Å", "energy_meV_per_magnetic_atom": -2.8}, {"order": "spins opposed in half of the Ba2–Ba2 pairs at 4.12 Å and none at 4.57 Å", "energy_meV_per_magnetic_atom": -1.6}, {"order": "parallel spins", "energy_meV_per_magnetic_atom": 0}]}, "ground_state": {"method": "r²SCAN", "program": "dft", "energy_above_hull_meV_per_atom": 5}, "notes_on_the_results": {"notes": ["By their coarse meshes of k-points, the list's energies can be several meV off.", "Spins are parallel out to 4.31 Å, and opposed in all of the Ba2–Ba2 pairs at 4.56 Å and in none at 4.65 Å. Each spin is spread over several atoms or lies between them. The spin density's absolute value adds up to 0.93 μB per formula unit, and the moments within atomic spheres, without their signs, to 0.20. The state that counts as parallel spins has a net moment of 1.00 μB per formula unit.", "This is the lowest state found from 17 collinear starts. The list's distances and energies, per magnetic atom, are from rougher runs with fewer k-points, on the structure relaxed from parallel spins. With the two compared states relaxed and with the full k-points, this state lies 3.3 meV per magnetic atom below parallel spins. Most of the moment lies outside the spheres of the atoms that count as magnetic, so these energies aren't couplings between those atoms' spins. The list leaves out the starts that lost their opposed spins, or that were compared only on other k-points, and some higher states. With the full k-points, the start that is lowest in the list ends 0.8 meV per magnetic atom above this order, before either is relaxed. The atoms that count as magnetic here are 4/5 of the Ba.", "The ground state's band edges weren't searched for again with spin–orbit coupling, so its gap with that may be too wide."]}}